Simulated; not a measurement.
{"material": "amorphous SiO₂/largely crystalline HfO₂ with an oxide layer of 75% La and 25% Li", "family": "dipole layers between amorphous silica and largely crystalline hafnia", "design": {"dopant": "La", "codopant": "Li", "share": 25}, "added_cations_1e14_per_cm2": {"La": 5.44, "Li": 1.81}, "method": "Learned potentials made this structure. NEP89 quenched the two films, and PET-MAD relaxed them, and then, with every mass set to 25 u, melted the middle of the stack at 5000 K, held it at 3200 K for 4.5 ps, cooled it to 1400 K in 9 ps and then to 100 K, and relaxed it. r²SCAN at 500 eV (PAW, Γ point, dipole correction) then relaxed it for up to 12 steps, towards 0.12 eV/Å. Atoms tagged 0 stayed where the potentials put them, and those tagged 2 moved as one body. The undoped stacks' and crystalline oxides' values were calculated beforehand in the DFT code, with the same PAW files. A threshold shift is the vacuum step of a blank, which is the same stack with a layer of HfO₂, less this stack's.", "check_against_measurements": "This method missed its check: for six elements, differences between mean shifts were 0.32 V off, where 0.25 was allowed and predicting no change gives 0.44. That supports a large change's direction, and not its size. The other quantities are unchecked. No measured shift was compared for Li.", "limits": "There is no silicon channel, gate metal or fixed charge, and the layer was put at the interface by hand. The potentials have no explicit long-range electrostatics. PET-MAD's energies favour large dipoles more than r²SCAN's do, so it probably exaggerates differences between layers. The slab's free faces can set its gap. The melt's height is fixed by an assumed volume for each oxide, which the added thickness mostly repeats.", "note": "This is one small glass. Its step scatters from glass to glass by 0.6 to 1.2 V, depending on the layer, so only the mean of many is a prediction. A state's shares are as the DFT code divides it among the atoms, and another division would give other shares.", "zero_of_the_shifts": "The blank only adds HfO₂ to HfO₂, which should shift nothing, yet its vacuum step lies 0.26 ± 0.05 V from that of the stack with no layer, for an unknown cause. So the zero of these shifts is unsure by about that much, and those from the blank were mostly more negative than the measured ones.", "threshold_shift_of_all_cells_V": {"mean": -0.738, "standard_error": 0.068, "cells": 127, "mean_from_the_stack_with_no_layer": -0.471}, "r2SCAN": {"vacuum_step_hafnia_less_silica_eV": -0.194, "slab_gap_eV": 3.865, "highest_filled_state_shares": {"Si": 0.0, "O": 0.94, "Hf": 0.03, "La": 0.02, "Li": 0.0}, "lowest_empty_state_shares": {"Si": 0.09, "O": 0.44, "Hf": 0.03, "La": 0.38, "Li": 0.07}, "threshold_shift_V": -1.898, "largest_force_left_eV_per_angstrom": 0.087, "dopants": {"La": {"effective_coordination_number": 5.55, "oxygen_bond_angstrom": 2.452, "share_of_its_oxygens_on_Si": 0.38, "share_of_its_oxygens_on_Hf": 0.72}, "Li": {"effective_coordination_number": 2.78, "oxygen_bond_angstrom": 1.918, "share_of_its_oxygens_on_Si": 0.67, "share_of_its_oxygens_on_Hf": 0.33}}, "Si_O_Si_bridges": 42, "oxygens_on_one_Si": 12, "O_O_bonds": 0}, "structure_from_the_learned_potentials": {"cell_angstrom": [10.5, 10.5, 29.0], "elements": "Si O Si Si Si O O O O Si O O Si O O O O O Si O O Si O O Si Si O Si O Si O O O O Si O O Si O Si O O O Si Si O Si Si Si O Si O O O Si O O O O O O O O Si O O O O O Si O O O Hf Hf Hf Hf Hf Hf O Hf O Hf O O O O O Hf Hf O O O O Hf O O O Hf O O O O O Hf O O O O Hf Hf Hf Hf O O O O O O O O Hf O Hf O O O Hf O O O O Hf O O O O Hf O Hf O O Hf O La La O Li O O O O La La O La O O Li La O O", "tags": "111101100011101111100011001001100010010001111001001111000110010000110111121221211111212122211222211112121211212212112211112112211122112222221222111111111111111111", "positions_angstrom": [[9.3, 8.529, 12.063], [5.112, 2.125, 16.485], [5.557, 8.804, 10.962], [2.328, 7.37, 9.513], [8.864, 7.868, 6.356], [9.653, 2.306, 12.079], [1.786, 6.153, 10.486], [5.533, 2.681, 6.694], [7.373, 4.471, 6.054], [2.384, 2.802, 8.909], [2.291, 7.298, 12.808], [9.244, 4.005, 10.277], [5.206, 5.758, 11.643], [10.433, 10.126, 8.584], [4.54, 9.854, 10.27], [9.068, 1.409, 9.801], [9.015, 8.345, 10.437], [3.411, 1.796, 9.697], [7.946, 7.64, 9.43], [9.747, 3.645, 5.405], [7.304, 3.575, 8.498], [9.928, 2.061, 5.785], [4.934, 7.378, 11.521], [0.373, 8.904, 12.218], [4.35, 5.27, 8.813], [6.373, 3.944, 7.204], [2.374, 8.627, 10.54], [0.784, 9.171, 7.572], [3.167, 4.187, 8.694], [2.253, 5.819, 12.021], [2.038, 2.141, 13.662], [6.188, 0.344, 5.675], [8.029, 0.079, 7.52], [1.421, 7.861, 8.258], [1.454, 3.658, 13.877], [2.064, 2.247, 7.446], [4.922, 0.519, 8.027], [5.652, 1.602, 15.011], [10.311, 8.581, 6.435], [8.949, 4.845, 6.186], [3.718, 6.763, 8.893], [8.871, 7.176, 12.795], [8.654, 9.731, 12.926], [8.499, 4.648, 9.029], [4.752, 0.838, 9.638], [1.906, 10.106, 6.889], [2.13, 1.106, 6.312], [10.015, 2.571, 10.553], [5.07, 1.144, 6.527], [5.334, 5.141, 7.545], [2.816, 0.732, 14.032], [6.215, 9.51, 12.228], [5.957, 1.557, 10.441], [7.894, 6.017, 9.622], [7.746, 10.481, 5.914], [3.649, 1.097, 5.729], [9.071, 6.394, 5.681], [5.238, 5.004, 10.147], [6.389, 2.907, 14.351], [9.815, 1.931, 7.414], [0.899, 1.515, 5.314], [3.452, 7.973, 18.506], [9.45, 4.824, 7.743], [9.256, 0.728, 8.353], [8.181, 7.773, 7.841], [7.981, 8.925, 5.475], [3.753, 5.244, 12.216], [4.372, 1.144, 14.081], [8.751, 1.072, 5.197], [1.952, 8.784, 12.094], [6.534, 8.31, 9.759], [1.001, 2.765, 9.84], [10.499, 6.668, 17.766], [7.037, 9.124, 23.374], [8.766, 6.562, 16.546], [8.787, 6.54, 22.275], [5.285, 1.288, 22.272], [3.566, 5.769, 19.209], [5.285, 6.537, 22.276], [5.373, 6.049, 20.035], [7.304, 5.249, 19.668], [7.302, 5.862, 17.774], [0.155, 0.138, 19.468], [1.704, 6.198, 20.027], [1.784, 10.419, 23.743], [9.102, 9.058, 19.569], [0.04, 5.131, 21.795], [8.398, 8.396, 16.076], [0.036, 9.126, 23.374], [1.785, 6.538, 22.279], [0.033, 10.38, 21.79], [1.568, 1.427, 20.137], [0.568, 9.518, 17.819], [3.534, 10.376, 21.788], [0.036, 3.874, 23.376], [7.037, 2.401, 21.984], [1.784, 2.725, 23.8], [8.723, 1.042, 20.174], [10.08, 2.636, 16.264], [3.365, 5.619, 17.253], [8.756, 3.82, 19.665], [8.787, 7.975, 23.802], [3.642, 0.169, 18.131], [5.285, 10.416, 23.745], [8.041, 2.276, 18.572], [0.037, 7.657, 21.984], [2.352, 0.009, 15.406], [9.927, 0.941, 15.391], [8.784, 10.417, 23.749], [3.673, 9.563, 19.819], [8.787, 1.289, 22.274], [3.536, 9.124, 23.373], [7.224, 9.908, 19.776], [1.786, 7.978, 23.803], [5.108, 1.082, 20.197], [10.191, 6.024, 15.256], [7.038, 10.374, 21.789], [3.535, 7.65, 21.987], [5.545, 8.911, 19.908], [4.62, 8.476, 15.515], [7.423, 5.894, 15.114], [4.628, 2.083, 18.578], [0.035, 2.408, 21.981], [3.226, 9.032, 16.758], [1.542, 9.058, 20.09], [7.037, 7.651, 21.985], [8.783, 5.166, 23.746], [1.49, 5.713, 16.357], [6.696, 0.379, 14.787], [8.858, 6.502, 20.16], [5.286, 2.724, 23.798], [3.532, 5.124, 21.793], [0.127, 7.656, 19.484], [3.464, 3.642, 19.083], [7.033, 5.125, 21.79], [3.535, 2.401, 21.985], [5.284, 5.166, 23.748], [3.534, 3.873, 23.376], [8.787, 2.725, 23.802], [1.783, 1.29, 22.271], [6.893, 0.648, 18.279], [5.286, 7.976, 23.799], [7.036, 3.872, 23.374], [1.786, 5.168, 23.755], [7.492, 1.123, 12.488], [0.011, 9.393, 15.57], [10.452, 3.521, 14.46], [3.282, 7.449, 14.502], [2.621, 10.042, 12.86], [2.327, 4.61, 14.856], [6.268, 3.435, 18.684], [0.799, 4.016, 17.29], [6.716, 8.563, 14.417], [0.703, 3.665, 19.658], [6.492, 5.296, 12.41], [6.018, 4.439, 16.266], [10.086, 1.772, 18.178], [1.253, 4.645, 12.532], [6.176, 3.315, 10.158], [8.71, 5.022, 13.358], [1.975, 7.715, 15.87], [8.252, 3.2, 16.717]]}, "structure_after_r2SCAN": {"cell_angstrom": [10.5, 10.5, 29.0], "elements": "Si O Si Si Si O O O O Si O O Si O O O O O Si O O Si O O Si Si O Si O Si O O O O Si O O Si O Si O O O Si Si O Si Si Si O Si O O O Si O O O O O O O O Si O O O O O Si O O O Hf Hf Hf Hf Hf Hf O Hf O Hf O O O O O Hf Hf O O O O Hf O O O Hf O O O O O Hf O O O O Hf Hf Hf Hf O O O O O O O O Hf O Hf O O O Hf O O O O Hf O O O O Hf O Hf O O Hf O La La O Li O O O O La La O La O O Li La O O", "tags": "111101100011101111100011001001100010010001111001001111000110010000110111121221211111212122211222211112121211212212112211112112211122112222221222111111111111111111", "positions_angstrom": [[9.223, 8.388, 12.018], [5.061, 1.845, 16.331], [5.512, 8.721, 10.899], [2.302, 7.298, 9.487], [8.864, 7.868, 6.356], [9.613, 2.312, 12.058], [1.727, 6.049, 10.399], [5.533, 2.681, 6.694], [7.373, 4.471, 6.054], [2.384, 2.802, 8.909], [2.225, 7.09, 12.753], [9.25, 4.005, 10.265], [5.185, 5.667, 11.623], [10.433, 10.126, 8.584], [4.506, 9.83, 10.275], [9.056, 1.41, 9.792], [8.858, 8.394, 10.406], [3.407, 1.788, 9.692], [7.853, 7.615, 9.4], [9.747, 3.645, 5.405], [7.304, 3.575, 8.498], [9.928, 2.061, 5.785], [4.936, 7.299, 11.553], [0.318, 8.638, 12.105], [4.35, 5.27, 8.813], [6.373, 3.944, 7.204], [2.402, 8.512, 10.537], [0.784, 9.171, 7.572], [3.167, 4.187, 8.694], [2.201, 5.645, 11.922], [2.039, 1.939, 13.56], [6.188, 0.344, 5.675], [8.029, 0.079, 7.52], [1.421, 7.861, 8.258], [1.454, 3.454, 13.751], [2.064, 2.247, 7.446], [4.922, 0.519, 8.027], [5.612, 1.306, 14.882], [10.311, 8.581, 6.435], [8.949, 4.845, 6.186], [3.718, 6.763, 8.893], [8.725, 7.012, 12.644], [8.702, 9.563, 12.987], [8.49, 4.64, 9.022], [4.743, 0.819, 9.645], [1.906, 10.106, 6.889], [2.13, 1.106, 6.312], [10.01, 2.564, 10.539], [5.07, 1.144, 6.527], [5.334, 5.141, 7.545], [2.781, 0.52, 13.961], [6.322, 9.388, 12.09], [5.96, 1.52, 10.435], [7.882, 6.001, 9.612], [7.746, 10.481, 5.914], [3.649, 1.097, 5.729], [9.071, 6.394, 5.681], [5.263, 4.986, 10.108], [6.383, 2.571, 14.178], [9.815, 1.931, 7.414], [0.899, 1.515, 5.314], [3.442, 7.649, 18.328], [9.45, 4.824, 7.743], [9.256, 0.728, 8.353], [8.181, 7.773, 7.841], [7.981, 8.925, 5.475], [3.716, 5.114, 12.103], [4.348, 0.874, 13.935], [8.751, 1.072, 5.197], [1.9, 8.581, 12.065], [6.381, 8.185, 9.632], [0.992, 2.753, 9.826], [10.483, 6.333, 17.606], [7.025, 8.745, 23.191], [8.749, 6.283, 16.403], [8.775, 6.161, 22.092], [5.273, 0.909, 22.089], [3.554, 5.444, 19.039], [5.273, 6.158, 22.093], [5.359, 5.684, 19.855], [7.289, 4.869, 19.502], [7.306, 5.52, 17.615], [0.138, -0.216, 19.283], [1.692, 5.837, 19.844], [1.772, 10.04, 23.56], [9.094, 8.689, 19.399], [0.028, 4.752, 21.613], [8.367, 8.109, 15.946], [0.024, 8.748, 23.192], [1.773, 6.159, 22.096], [0.02, 10.002, 21.608], [1.575, 1.054, 19.951], [0.534, 9.212, 17.622], [3.522, 9.997, 21.605], [0.024, 3.496, 23.194], [7.025, 2.022, 21.802], [1.771, 2.346, 23.617], [8.704, 0.669, 19.987], [10.07, 2.342, 16.129], [3.363, 5.3, 17.079], [8.73, 3.442, 19.497], [8.775, 7.597, 23.619], [3.645, -0.157, 17.953], [5.273, 10.038, 23.562], [8.015, 1.908, 18.396], [0.025, 7.278, 21.802], [2.361, -0.218, 15.335], [10.02, 0.692, 15.173], [8.772, 10.038, 23.566], [3.661, 9.235, 19.638], [8.775, 0.91, 22.091], [3.524, 8.745, 23.19], [7.219, 9.536, 19.594], [1.774, 7.599, 23.62], [5.082, 0.742, 20.011], [10.18, 5.828, 15.071], [7.026, 9.995, 21.606], [3.523, 7.272, 21.804], [5.528, 8.572, 19.734], [4.6, 8.119, 15.338], [7.438, 5.584, 14.984], [4.576, 1.761, 18.418], [0.023, 2.03, 21.799], [3.223, 8.728, 16.587], [1.517, 8.702, 19.9], [7.025, 7.272, 21.802], [8.771, 4.788, 23.563], [1.471, 5.443, 16.226], [6.649, 0.08, 14.723], [8.843, 6.121, 19.982], [5.274, 2.346, 23.616], [3.52, 4.745, 21.61], [0.106, 7.287, 19.35], [3.416, 3.32, 18.91], [7.021, 4.746, 21.608], [3.523, 2.023, 21.802], [5.272, 4.787, 23.566], [3.522, 3.494, 23.193], [8.775, 2.346, 23.619], [1.771, 0.911, 22.088], [6.898, 0.27, 18.096], [5.274, 7.597, 23.616], [7.024, 3.494, 23.191], [1.774, 4.789, 23.572], [7.516, 0.968, 12.491], [-0.011, 9.099, 15.382], [10.477, 3.329, 14.379], [3.284, 7.032, 14.416], [2.522, 9.854, 12.805], [2.349, 4.437, 14.67], [6.246, 3.078, 18.516], [0.791, 3.725, 17.12], [6.696, 8.294, 14.277], [0.69, 3.303, 19.492], [6.441, 5.108, 12.373], [6.016, 4.14, 16.12], [10.078, 1.447, 18.007], [1.225, 4.428, 12.387], [6.203, 3.307, 10.287], [8.778, 4.824, 13.226], [1.956, 7.432, 15.72], [8.216, 2.837, 16.543]]}, "run_times": ["melt and quench of 2 cells with the learned potential PET-MAD, 64 runs (162 atoms): 2,010 to 5,324 s each on 4 vCPUs (AMD EPYC, Intel Xeon).", "r²SCAN relaxation, 127 runs (162 atoms): 122 to 1,111 s each on 16 vCPUs (AMD EPYC, Intel Xeon).", "HSE06 single point, 4 runs (162 atoms): 418 to 564 s each on 16 vCPUs (AMD EPYC)."]}